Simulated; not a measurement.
{"formula": "ScZr2Fe", "space_group": "Pnma", "property": "magnetic ground state among collinear orders", "method": {"name": "r²SCAN", "program": "dft", "known_error": "On metals of V to Ni other than oxides and halides in our tests, it told rightly whether a magnet has a net moment or is an antiferromagnet in 82 of 96, made strong magnets' net moments 14% too large on average, and gave moments to 13 of 22 that have no magnetic order. Its competing phases and elements may have used any of our builds. Put on one zero, their energies agreed within 0.13 meV per atom in nine of ten, but about one magnetic run in fifty ended in another state."}, "notes": ["The moments are spins alone, and a site's is that within a sphere whose radius is about 0.4 of its atom's shortest bond.", "r²SCAN puts the magnetic metals Cr, Fe and Co too low in energy beside many of their compounds, so one that has been made can seem unstable, most of all where that element is among its competing phases.", "Plain r²SCAN's moments in the antiferromagnetic metals that we tested were about right where the measured ones are large, but 1 to 2 μB too high where those are about 2 μB or less. Plain r²SCAN also gives moments, small or large, to many metals that have no magnetic order."], "caution": "Some of these results are doubtful; see the notes after them.", "values": {"magnetic_order": "antiferromagnetic", "kind_of_order_is_decided_in_this_method": true, "net_moment_μB_per_formula_unit": 0.0, "site_moments_μB": {"Zr": [0.11, -0.11], "Fe": [1.48, -1.48]}, "list_of_orders": [{"order": "spins opposed in half of the Fe–Fe pairs at 3.70 Å, all at 4.78 Å and half at 5.59 Å", "energy_meV_per_magnetic_atom": -15.7}, {"order": "the ground state's order (spins opposed in all of the Fe–Fe pairs at 3.70 Å, all at 4.78 Å and none at 5.59 Å)", "energy_meV_per_magnetic_atom": -15.7}, {"order": "spins opposed in half of the Fe–Fe pairs at 3.70 Å, half at 4.78 Å and half at 5.59 Å (1.2 μB on Fe)", "energy_meV_per_magnetic_atom": -9.7}, {"order": "spins opposed in none of the Fe–Fe pairs at 3.70 Å, half at 4.78 Å and half at 5.59 Å", "energy_meV_per_magnetic_atom": -8.6}, {"order": "parallel spins (1.0 μB on Fe)", "energy_meV_per_magnetic_atom": 0}]}, "structure": {"cell": {"a": 6.359, "b": 8.871, "c": 5.797}, "sites": [["Sc", "4c", 0.0329, 0.25, 0.1323], ["Zr", "8d", 0.1772, 0.0617, 0.6768], ["Fe", "4c", 0.391, 0.25, 0.9345]], "relaxed_in": "r²SCAN", "starting_structure": "a calculated one from the Alexandria database"}, "ground_state": {"method": "r²SCAN", "program": "dft", "energy_above_hull_meV_per_atom": 144}, "notes_on_the_results": {"notes": ["By their coarse meshes of k-points, the list's energies can be several meV off.", "Spins are opposed in all of the Fe–Fe pairs at 3.83 Å and in all at 4.71 Å. The spins form alternating (011) layers, 1.8 to 3.1 Å apart.", "This is the lowest state found from 21 collinear starts. The list's distances and energies, per Fe, are from rougher runs with fewer k-points, on the structure relaxed from parallel spins. With the two compared states relaxed and with the full k-points, this state lies 25 meV per Fe below parallel spins. The list leaves out further states, from −8.4 up."]}}